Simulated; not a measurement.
{"formula": "Mg2NbMoO6", "space_group": "R3", "property": "lattice thermal conductivity", "of": {"temperature_K": 300}, "method": {"name": "the phonons' Boltzmann equation with three-phonon, four-phonon and isotope scattering but none by spins, and wave-like tunnelling between branches, on forces from r²SCAN+U", "program": "Our DFT code, phono3py 4.13 and FourPhonon 1.3, with our own scripts for the force constants", "known_error": "In our test of r²SCAN near 300 K on 44 crystals that are bonded in three dimensions, it lay typically 13% above single crystals' measured values and 50% above polycrystals', and one in ten was off by a factor of 2. None of those was a metal or a magnet, or held hydrogen."}, "notes": ["The crystal is taken as perfectly ordered, and any mixing of its elements on one kind of site, as in a solid solution, would usually lower the conductivity, and greatly if their masses differ widely.", "The conductivity is a mean over directions, for the perfect lattice as it is at 0 K, whether or not that survives to this temperature.", "The force constants were fitted to the forces in 70 randomly displaced supercells, with Born charges found by perturbation theory in our DFT code with PBEsol+U, on the crystal as relaxed in that, with a U of 4.38 eV on Mo.", "The forces are those of the antiferromagnetic state that was calculated, at 0 K. Heat that the spins carry is left out, and so is their scattering of phonons. That scattering would lower the lattice's part, above all where the spins are disordered. In our test at 300 K, MnF₂, MnO and MnTe, and NiO and Fe₂O₃ with a U, came out at 0.7 to 1.4 times their measured conductivities, but Cr₂O₃ at 3.4 times.", "The strongest bonds set the cubic forces' share, which says little of a loosely held atom.", "The carriers' medians are weighted by the heat that each mode carries, and that of the free path needn't be the product of the other two. These medians follow whichever modes still carry the heat, so more scattering can raise them.", "Branches are counted from the lowest at each wavevector.", "The phonons' mesh has 1,089 wavevectors, and a listed mode's share of the heat is that of all its equivalent wavevectors together. The modes nearest Γ also stand for the longer waves that the mesh misses, so their shares, and those of the lowest frequencies, depend on the mesh.", "Tunnelling between branches is in the conductivity, and is left out of the shares of the heat and of the medians.", "An element's sites are numbered in the order in which the structure lists them.", "The heat capacity and the diffusivity too are the vibrations' alone.", "Wavevectors q are in the reciprocal axes of the conventional cell.", "The remaining notes are on the crystal's structure and ground state.", "In r²SCAN+U, our DFT code puts Mo₂O₃, of which our lists have no measured sample, 0.2 eV per Mo below a mixture of Mo and MoO₂, with the metal at its fitted energy. VASP, whose U acts on other orbitals, puts it 0.1 eV above. So the energy of a reaction in which trivalent Mo changes its valence is unsure by a few tenths of an eV per Mo, which can bear on the energy above the hull.", "The gap in r²SCAN+U may be too narrow, but a U on Mo or W can also open a gap in a crystal that is really a metal.", "r²SCAN+U can choose the wrong magnetic order, or give one to a crystal that really has none."], "structure": {"cell": {"a": 5.221, "c": 14.099}, "sites": [["Mg", "3a", 0, 0, 0], ["Mg", "3a", 0, 0, 0.4951], ["Nb", "3a", 0, 0, 0.2046], ["Mo", "3a", 0, 0, 0.7033], ["O", "9b", 0.0283, 0.3408, 0.2715], ["O", "9b", 0.0401, 0.6699, 0.7758]], "relaxed_in": "r²SCAN+U (U = 2.7 eV on Mo)", "starting_structure": "a calculated one from the Alexandria database"}, "values": {"conductivity_W_per_m_K": 8.9, "conductivity_by_axis_W_per_m_K": {"a": 8.6, "b": 8.6, "c": 9.5}, "isotopically_pure_conductivity_W_per_m_K": 9.0, "conductivity_in_100_nm_grains_W_per_m_K": 5.5, "conductivity_by_axis_within_one_100_nm_grain_W_per_m_K": {"a": 5.3, "b": 5.3, "c": 6.0}, "frequency_below_which_heat_is_carried_in_100_nm_grains_cm-1": {"50%": 101, "90%": 213}, "percent_of_heat_by_the_lowest_three_branches_in_100_nm_grains": 82, "lattice_thermal_diffusivity_mm2_per_s": 3.1, "isochoric_heat_capacity_MJ_per_m3_K": 2.83, "heat_carriers": {"median_free_path_nm": 52, "median_speed_km_per_s": 3.9, "median_lifetime_ps": 10, "percent_of_heat_capacity_that_carries_half_the_heat": 0.63}, "frequency_below_which_heat_is_carried_cm-1": {"50%": 79, "90%": 163}, "percent_of_heat_by_frequency_cm-1": {"0 to 50": 22, "50 to 100": 43, "100 to 150": 22, "150 to 200": 6, "200 to 250": 1, "250 to 300": 1, "over 300": 4}, "percent_of_heat_by_branch": {"1": 32, "2": 29, "3": 28, "4": 2, "5": 1, "6": 1, "7 to 30": 6}, "modes_that_carry_the_most_heat": [{"branch": 3, "at": "q = (1/11, 0, 0)", "equivalent_wavevectors": 6, "frequency_cm-1": 52, "speed_km_per_s": 7.6, "lifetime_ps": 32, "percent_of_heat": 7.1}, {"branch": 2, "at": "q = (1/11, 0, 0)", "equivalent_wavevectors": 6, "frequency_cm-1": 32, "speed_km_per_s": 4.7, "lifetime_ps": 47, "percent_of_heat": 4.1}, {"branch": 1, "at": "q = (1/11, 0, 0)", "equivalent_wavevectors": 6, "frequency_cm-1": 26, "speed_km_per_s": 3.9, "lifetime_ps": 64, "percent_of_heat": 3.7}, {"branch": 1, "at": "q = (1/11, 0, 1/3)", "equivalent_wavevectors": 6, "frequency_cm-1": 41, "speed_km_per_s": 3.9, "lifetime_ps": 58, "percent_of_heat": 3.4}, {"branch": 3, "at": "q = (0, 0, 1/3)", "equivalent_wavevectors": 2, "frequency_cm-1": 58, "speed_km_per_s": 7.2, "lifetime_ps": 34, "percent_of_heat": 3.1}, {"branch": 1, "at": "q = (0, 1/11, 1/3)", "equivalent_wavevectors": 6, "frequency_cm-1": 41, "speed_km_per_s": 3.9, "lifetime_ps": 43, "percent_of_heat": 2.6}, {"branch": 2, "at": "q = (0, 1/11, 1/3)", "equivalent_wavevectors": 6, "frequency_cm-1": 44, "speed_km_per_s": 4.5, "lifetime_ps": 29, "percent_of_heat": 2.3}, {"branch": 3, "at": "q = (1/11, 0, 1/3)", "equivalent_wavevectors": 6, "frequency_cm-1": 79, "speed_km_per_s": 7.3, "lifetime_ps": 11, "percent_of_heat": 2.2}], "heat_capacity_weighted_anharmonic_linewidth_percent_of_frequency": 1.7, "cubic_forces_at_classical_thermal_displacements_percent_of_harmonic": 15, "four_phonon_percent_of_heat_carrying_phonons_scattering": 5, "tunnelling_percent_of_conductivity": 4}, "ground_state": {"method": "r²SCAN+U", "program": "our DFT code", "energy_above_hull_meV_per_atom": 30, "magnetic_order": "antiferromagnetic"}, "notes_on_the_results": {"notes": ["The conductivity would be 5% higher without four-phonon scattering, and unchanged in the relaxation-time approximation.", "Our own correction for the longest sound waves, which phono3py's mesh samples poorly, gives 14% of the conductivity.", "The grains' walls are taken to scatter every phonon. The conductivity in grains includes 0.39 W/(m K) of tunnelling, which was calculated again with the walls' scattering added to the modes' widths. The values by axis within one grain include tunnelling.", "Tunnelling isn't calculated again for the mean values without four-phonon scattering and with one isotope of each element, but is held at 0.39 W/(m K).", "By the fitted force constants, the lowest optical mode at Γ is 187 cm⁻¹, moving the atoms mostly along c, with 49% of its kinetic energy on Mg (34% on Mg2 and 15% on Mg1), 32% on Nb and 15% on Mo; and the lowest mode of the waves that double the cell, at q = (0, 1/2, 1), is 121 cm⁻¹, with 40% of its kinetic energy on Nb, 27% on Mo, 19% on O and 14% on Mg. A mode can be low because its atoms are heavy, so these shares needn't show which atom is held most loosely.", "A separate calculation of its harmonic spectrum, by frozen waves, found no imaginary mode at its own wavevectors."]}, "run_times": {"this_property": ["Drawing of randomly displaced supercells: 2 s on 4 vCPUs (AMD EPYC).", "Our DFT code, r²SCAN+U single point, 74 runs (spin-polarised): from 13 s (60 atoms, 6 k-points) to 60 s (100 atoms, 6 k-points) on 16 vCPUs, summing to 32 min.", "Our DFT code, PBEsol+U single point (20 atoms, 49 k-points, spin-polarised): 11 s on 4 vCPUs (AMD EPYC).", "Our DFT code, PBEsol+U single point (20 atoms, 196 k-points, spin-polarised): 13 s on 16 vCPUs (AMD EPYC).", "Our DFT code, PBEsol+U relaxation (20 atoms, 49 k-points, spin-polarised, 6 steps): 10 s on 16 vCPUs (AMD EPYC).", "Our DFT code, PBEsol+U single point with band energies, 3 runs (20 atoms, 196 k-points, spin-polarised): from 14 s (bands at 15 k-points) to 21 s (bands at 53 k-points) on 16 vCPUs (AMD EPYC), summing to 55 s.", "Our DFT code, PBEsol+U DFPT permittivity and Born charges with their ground state (20 atoms, 75 k-points, further k-points of its own for the field's response, spin-polarised): 26 s on 16 vCPUs (AMD EPYC).", "phono3py and FourPhonon, phonon Boltzmann transport with three-phonon scattering and randomly sampled four-phonon processes, after a fit of force constants to given forces (10 atoms, 1,089 three-phonon q-points): 3.6 min on 16 vCPUs (AMD EPYC).", "Together these used 10 vCPU-hours."]}}